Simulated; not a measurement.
{"formula": "ScCo3C", "space_group": "Pm-3m", "property": "surface energy and work function", "of": {"face": "(1 0 0)", "terminations": ["ScCo, with Co2C at 1.92 Å beneath it as cut", "Co2C, with ScCo at 1.92 Å beneath it as cut"]}, "method": {"name": "r²SCAN on a slab", "program": "dft", "known_error": "In our r²SCAN tests on four faces of Fe and Ni, work functions were 0.25 to 1.0 eV too low, and Fe's mean surface energy matched measurement; other magnets' are untested."}, "notes": ["The slab was started in the crystal's magnetic order, and no other was tried at the face.", "The surface stress is rough: in our test on one face of a metal, it went from 0.8 to 1.9 N/m with the mesh and the thickness.", "The moments are sizes, for each element's outermost atoms, however deep those lie. Each is within a sphere whose radius is about 0.4 of its atom's shortest bond, so a change in that bond at the face changes the value by that alone.", "The cut breaks 27.2 Co–Co (2.71 Å), 27.2 Sc–Co (2.71 Å) and 6.8 Co–C (1.92 Å) bonds per nm², for the two new faces together.", "The slab's two sides differ, so its energy and stress are their means, and any pair of numbers is in the order of the terminations.", "The slab is bare and stoichiometric. A learned potential (PET-OMat) chose its cut and starting positions, from which r²SCAN relaxed it, with its middle held. A reconstruction may have been missed, and no other thickness was tried.", "The remaining notes are on the crystal's structure and ground state.", "r²SCAN puts the magnetic metals Cr, Fe and Co too low in energy beside many of their compounds, so one that has been made can seem unstable, most of all where that element is among its competing phases.", "r²SCAN can give a metal moments that are too large, or that the real one lacks, and can choose the wrong order."], "caution": "Some of these results are doubtful; see the notes after them.", "values": {"mean_surface_energy_J_per_m2": 2.23, "work_function_eV": [4.39, 4.78], "mean_tensile_surface_stress_averaged_over_directions_N_per_m": 3.4, "outer_atoms_move_out_from_slab_middle_A": [{"Sc": 0.13, "Co": -0.12}, {"Co": -0.07, "C": 0.03}], "moment_within_spheres_of_topmost_atoms_μB": [{"Co": 1.25}, {"Co": 1.17}], "their_moment_within_spheres_in_the_crystal_μB": [{"Co": 1.24}, {"Co": 1.24}]}, "structure": {"cell": {"a": 3.833}, "sites": [["Sc", "1a", 0, 0, 0], ["Co", "3c", 0, 0.5, 0.5], ["C", "1b", 0.5, 0.5, 0.5]], "relaxed_in": "r²SCAN", "starting_structure": "a calculated one from the Materials Project", "slab": {"atoms": 15, "thickness_A": 11.5, "surface_cell": {"a": 3.83, "b": 3.83, "gamma": 90.0}}}, "ground_state": {"method": "r²SCAN", "program": "dft", "energy_above_hull_meV_per_atom": 84, "magnetic_order": "ferromagnetic"}, "notes_on_the_results": {"notes": ["Those differ slightly, which adds to the error of any difference between the runs, and can by itself fail a check."]}, "run_times": {"this_property": ["The learned potential PET-OMat, first guess at the structure, which DFT may not use (5 atoms): 9 s on 4 vCPUs (AMD EPYC).", "The learned potential PET-OMat, screening and relaxations of candidate slabs, 3 runs (at most 96 atoms): from 26 s (1 face) to 1.9 min (7 faces) on 16 vCPUs (AMD EPYC), summing to 3.0 min.", "r²SCAN relaxation in a fixed cell, 4 runs (spin-polarised, cell with vacuum): from 35 s (15 atoms, 100 k-points, 6 steps) to 4.0 min (50 atoms, 28 k-points, 6 steps) on 16 vCPUs (AMD EPYC), summing to 6.9 min.", "r²SCAN single point, 7 runs (spin-polarised): from 27 s (15 atoms, 225 k-points, cell with vacuum) to 3.0 min (50 atoms, 60 k-points, cell with vacuum) on 16 vCPUs (AMD EPYC), summing to 9.2 min.", "r²SCAN single point, 3 runs (5 atoms, spin-polarised): from 22 s (3,825 k-points) to 49 s (3,600 k-points) on 4 vCPUs (AMD EPYC), summing to 94 s.", "r²SCAN relaxation in a fixed cell, with its SCF unconverged (20 atoms, 70 k-points, spin-polarised, cell with vacuum): 7.8 min on 16 vCPUs (AMD EPYC).", "r²SCAN relaxation in a fixed cell (20 atoms, 70 k-points, spin-polarised, cell with vacuum, 6 steps): 26 min on 16 vCPUs (AMD EPYC).", "Together these used 14 vCPU-hours.", "These runs were for 5 cuts of its faces together."]}}